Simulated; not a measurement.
{"formula": "Lu2CuO4", "space_group": "I4/mmm", "property": "effective masses", "method": {"name": "r²SCAN without spin–orbit coupling or phonons, as the bare bands' conductivity masses, averaged over each edge's carriers at 300 K", "program": "The DFT code and BoltzTraP2 26.3.1", "known_error": "We have no test on magnets, whose masses depend strongly on the functional."}, "notes": ["A carrier's mass is the harmonic mean over directions.", "The distance to the next band is the least at one k-point, among the states within 0.1 eV of the edge.", "r²SCAN puts lutetium's filled 4f level too high, so it may form the valence top here or mix into it, where a real crystal's doesn't.", "The moments are held in their order, which a real crystal may have lost at 300 K. Another order, even of nearly the same energy, can halve or double a heavy mass.", "Values are capped at 50 mₑ. A heavier mass is only rough, and the interpolation's noise can make it far too light.", "The remaining notes are on the crystal's structure and ground state.", "r²SCAN can choose the wrong magnetic order, or give one to a crystal that really has none."], "caution": "Some of these results are doubtful; see the notes after them.", "structure": {"cell": {"a": 3.799, "c": 11.359}, "sites": [["Lu", "4e", 0, 0, 0.3481], ["Cu", "2a", 0, 0, 0], ["O", "4c", 0, 0.5, 0], ["O", "4d", 0, 0.5, 0.25]], "relaxed_in": "r²SCAN", "starting_structure": "a calculated one from the Alexandria database"}, "values": {"electron_mass_mₑ": 0.9, "electron_masses_by_direction_mₑ": {"in the ab plane": 0.6, "along c": "over 50"}, "electron_density_of_states_mass_mₑ": 2.6, "effective_density_of_conduction_states_at_300_K_per_cm3": 1.1e+20, "distance_to_the_next_conduction_band_of_its_spin_eV": 4.46, "hole_mass_mₑ": 0.47, "hole_masses_by_direction_mₑ": {"in the ab plane": 0.32, "along c": "over 50"}, "hole_density_of_states_mass_mₑ": 2.8, "effective_density_of_valence_states_at_300_K_per_cm3": 1.1e+20, "distance_to_the_next_valence_band_of_its_spin_eV": 0.71}, "ground_state": {"method": "r²SCAN", "program": "dft", "energy_above_hull_meV_per_atom": 78, "magnetic_order": "antiferromagnetic"}, "notes_on_the_results": {"notes": ["Electrons: 0.60 mₑ in the ab plane and 640 along c, with a harmonic mean of 0.90. Their density-of-states mass, with all bands and valleys, is 2.60 mₑ. At the edge's own wavevector, the next band of its spin lies 4.98 eV higher. Among the states within 0.1 eV of the edge, that vertical distance falls to about 4.46 eV.", "Holes: 0.32 mₑ in the ab plane and 1400 along c, with a harmonic mean of 0.47. Their density-of-states mass, with all bands and valleys, is 2.76 mₑ. At the edge's own wavevector, the next band of its spin lies 0.94 eV lower. Among the states within 0.1 eV of the edge, that vertical distance falls to about 0.71 eV.", "The gap of these bands, 0.37 eV, is well under HSE06's, 2.66, but HSE06 can overstate the gaps of such compounds, so either may be the nearer.", "The magnetic cell is twice as large as the crystal's primitive cell. That folds the bands, so the next band can be the same one, brought from another wavevector.", "The remaining notes are on the crystal's structure and ground state.", "Without a U, the gap in r²SCAN of a compound with moments on an open d shell can be several times too narrow."]}, "run_times": {"this_property": ["r²SCAN single point with band energies, 7 runs (14 atoms, 256 k-points, spin-polarised): from 8 s (bands at 1 k-point) to 31 s (bands at 320 k-points) on 16 vCPUs (AMD EPYC), summing to 2.6 min.", "BoltzTraP2, band interpolation and Boltzmann transport (14 atoms, 4 bands, 804 irreducible k-points): 26 s on 4 vCPUs (AMD EPYC).", "Together these used 43 vCPU-minutes."]}}